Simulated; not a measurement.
{"formula": "LuHI2", "space_group": "P6_3/mmc", "property": "refractive index and optical absorption", "method": {"name": "r²SCAN+rVV10 by independent particles, moved to HSE06's gap, without excitons, local fields, phonons or spin–orbit coupling", "program": "dft", "known_error": "In our tests on 54 crystals with direct gaps over 1.2 eV, it missed the refractive index measured below the gap by 3% on average, while Abbe numbers were about a quarter too high, and absorption near the edge was often only half the measured."}, "notes": ["Local fields would lower the index and the absorption most for light polarised perpendicular to its layers. In our tests on four layered semiconductors, that index less the one within the layers was 0.2 to 0.6 too high, so a large birefringence may be half the real one, and a small one many times too small or of the wrong sign. If p, d or f levels of I form a band edge, spin–orbit coupling mixes them, which can brighten a weak or forbidden transition, though not one that parity forbids.", "The onsets share the error of HSE06's gap. In our tests on 150 semiconductors to which it gave 1 to 4 eV, HSE06 missed the measured gap by 0.3 eV on average, and was up to about 1 eV too narrow in ionic ones.", "Coordinates of k are in the reciprocal axes of the conventional cell.", "The remaining notes are on the crystal's structure and ground state.", "The gap of a halide in r²SCAN+rVV10 is typically 25 to 35% too narrow, by our tests.", "With spin–orbit coupling a gap in r²SCAN+rVV10 is usually too narrow, so it needn't be nearer the real one than the gap without."], "caution": "Some of these results are doubtful; see the notes after them.", "values": {"refractive_index_at_long_wavelengths": 2.34, "electronic_permittivity": 5.48, "refractive_index_at_589_nm": 2.44, "refractive_index_at_589_nm_by_polarisation": {"across c": 2.46, "along c": 2.42}, "birefringence_at_long_wavelengths": 0.026, "birefringence_at_589_nm": 0.04, "abbe_number": 18, "onset_of_direct_absorption_at_1_per_μm_eV": 4.19, "onset_above_band_gap_eV": 0.52, "onset_of_direct_absorption_at_10_per_μm_eV": 4.26, "direct_absorption_at_589_nm_per_μm": 0, "efficiency_of_an_ideal_solar_cell_0.5_μm_thick_by_direct_absorption_percent": 0.0}, "structure": {"cell": {"a": 3.9, "c": 15.384}, "sites": [["Lu", "2b", 0, 0, 0.25], ["H", "2c", "1/3", "2/3", 0.25], ["I", "4f", "1/3", "2/3", 0.6148]], "relaxed_in": "r²SCAN+rVV10", "starting_structure": "a calculated one from the Alexandria database"}, "ground_state": {"method": "r²SCAN+rVV10", "program": "dft", "energy_above_hull_meV_per_atom": 0, "magnetic_order": "none"}, "notes_on_the_results": {"notes": ["Every transition is moved up by 0.51 eV, which makes the least direct gap 4.02 eV, as in HSE06. The band gap in HSE06 is 3.67 eV, and without phonons nothing is absorbed between the two.", "The transition across r²SCAN+rVV10's least direct gap, at a point near k = (0.12, 0, 0), is forbidden or nearly so: its Kane energy 2|p|²/m is under 0.01 eV. The first transition at that point whose mean Kane energy is 1 eV or more lies 0.38 eV higher.", "The polarisations' onsets lie close together: their spread, from where one reaches 1 per μm to where all do, is 0.07 eV.", "Up to 11 eV, the mean ε₂, smoothed by 0.1 eV, has a peak of 10 at 6.7 eV.", "Spin–orbit coupling, which is left out, narrows the least direct gap by 0.19 eV, and may move the onsets by as much."]}, "run_times": {"this_property": ["HSE06 single point with band energies (8 atoms, 50 k-points, bands at 3 k-points): 12 s on 16 vCPUs (AMD EPYC).", "r²SCAN+rVV10 single point with independent-particle optics (8 atoms, 98 k-points, 108 bands, k·p interpolation between the k-points): 62 s on 4 vCPUs (Intel Xeon).", "r²SCAN+rVV10 single point with independent-particle optics (8 atoms, 98 k-points, 1 k-point for the optics, 29 empty bands): 33 s on 4 vCPUs (Intel Xeon).", "Together these used 9.5 vCPU-minutes."]}}